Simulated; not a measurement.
{"material": "amorphous SiO₂/largely crystalline HfO₂ with an oxide layer of 75% Rb and 25% Ti", "family": "dipole layers between amorphous silica and largely crystalline hafnia", "design": {"dopant": "Ti", "codopant": "Rb", "share": 75}, "added_cations_1e14_per_cm2": {"Rb": 5.44, "Ti": 1.81}, "method": "Learned potentials made this structure. NEP89 quenched the two films, and PET-MAD relaxed them, and then, with every mass set to 25 u, melted the middle of the stack at 5000 K, held it at 3200 K for 4.5 ps, cooled it to 1400 K in 9 ps and then to 100 K, and relaxed it. r²SCAN at 500 eV (PAW, Γ point, dipole correction) then relaxed it for up to 12 steps, towards 0.12 eV/Å. Atoms tagged 0 stayed where the potentials put them, and those tagged 2 moved as one body. The undoped stacks' and crystalline oxides' values were calculated beforehand in the DFT code, with the same PAW files. A threshold shift is the vacuum step of a blank, which is the same stack with a layer of HfO₂, less this stack's.", "check_against_measurements": "This method missed its check: for six elements, differences between mean shifts were 0.32 V off, where 0.25 was allowed and predicting no change gives 0.44. That supports a large change's direction, and not its size. The other quantities are unchecked. No measured shift was compared for Rb. Measured with Ti alone, in other stacks: about +0.25 V for 1 nm of its oxide (Maeng et al., Applied Physics Letters 96, 082905, 2010).", "limits": "There is no silicon channel, gate metal or fixed charge, and the layer was put at the interface by hand. The potentials have no explicit long-range electrostatics. PET-MAD's energies favour large dipoles more than r²SCAN's do, so it probably exaggerates differences between layers. The slab's free faces can set its gap. The melt's height is fixed by an assumed volume for each oxide, which the added thickness mostly repeats.", "note": "This is one small glass. Its step scatters from glass to glass by 0.6 to 1.2 V, depending on the layer, so only the mean of many is a prediction. A state's shares are as the DFT code divides it among the atoms, and another division would give other shares.", "zero_of_the_shifts": "The blank only adds HfO₂ to HfO₂, which should shift nothing, yet its vacuum step lies 0.26 ± 0.05 V from that of the stack with no layer, for an unknown cause. So the zero of these shifts is unsure by about that much, and those from the blank were mostly more negative than the measured ones.", "threshold_shift_of_all_cells_V": {"mean": -1.564, "standard_error": 0.106, "cells": 126, "mean_from_the_stack_with_no_layer": -1.302}, "r2SCAN": {"vacuum_step_hafnia_less_silica_eV": 3.583, "slab_gap_eV": 0.861, "highest_filled_state_shares": {"Si": 0.0, "O": 0.94, "Hf": 0.05, "Ti": 0.0, "Rb": 0.01}, "lowest_empty_state_shares": {"Si": 0.28, "O": 0.69, "Hf": 0.0, "Ti": 0.0, "Rb": 0.03}, "threshold_shift_V": -4.544, "largest_force_left_eV_per_angstrom": 0.722, "dopants": {"Rb": {"effective_coordination_number": 5.61, "oxygen_bond_angstrom": 2.906, "share_of_its_oxygens_on_Si": 0.42, "share_of_its_oxygens_on_Hf": 0.58}, "Ti": {"effective_coordination_number": 4.32, "oxygen_bond_angstrom": 1.865, "share_of_its_oxygens_on_Si": 0.0, "share_of_its_oxygens_on_Hf": 0.89}}, "Si_O_Si_bridges": 47, "oxygens_on_one_Si": 2, "O_O_bonds": 0}, "structure_from_the_learned_potentials": {"cell_angstrom": [10.5, 10.5, 29.0], "elements": "Si O Si O O Si Si O Si O O O O Si O Si O O O O Si O Si O O Si Si Si O O O O Si O O Si O O O Si O O O Si O Si O O O O O O O Si Si O O O O O O O Si Si Si O Si O O Si O O Hf Hf Hf Hf Hf O O O Hf Hf O Hf Hf O O O O O O Hf O O O O O O Hf Hf O Hf O O O O O O Hf O O O Hf O Hf O Hf Hf O O O O O Hf O Hf O O O O O Hf Hf O Hf Hf O O O O O O O O Ti Rb O Rb Rb O Ti O Rb O O O Rb Rb O", "tags": "111100101001000000000101111000010101001010100010101100110001111111110011222122222111221121121212111112121112121222121121221212121221122121112122111111111111111", "positions_angstrom": [[7.068, 4.727, 8.93], [10.238, 0.108, 12.029], [9.86, 1.222, 10.871], [8.119, 9.183, 11.937], [0.617, 8.298, 5.594], [5.634, 7.336, 8.274], [5.528, 3.863, 11.365], [6.863, 6.361, 8.724], [9.704, 9.114, 11.611], [8.092, 10.269, 7.67], [0.619, 5.64, 5.729], [4.864, 8.128, 9.501], [3.835, 1.949, 5.103], [0.667, 4.243, 6.56], [4.625, 6.351, 7.448], [8.202, 0.136, 6.076], [4.425, 3.103, 7.345], [7.179, 9.641, 5.264], [0.771, 4.534, 8.158], [8.822, 2.155, 8.304], [4.677, 1.736, 8.183], [5.804, 4.071, 9.732], [8.435, 2.931, 6.937], [2.306, 9.145, 9.614], [7.056, 4.049, 11.962], [3.078, 5.923, 11.293], [4.772, 0.982, 11.011], [1.352, 7.004, 6.19], [7.817, 1.752, 5.953], [5.42, 7.312, 5.102], [9.778, 3.491, 6.237], [10.196, 9.01, 10.017], [3.579, 0.453, 5.746], [7.869, 1.359, 12.992], [2.006, 3.444, 6.127], [3.65, 8.762, 10.447], [9.753, 10.49, 5.595], [1.272, 7.04, 7.823], [3.414, 7.507, 11.476], [5.799, 8.831, 5.668], [3.904, 10.115, 11.324], [2.869, 7.014, 5.641], [4.056, 1.573, 9.659], [7.788, 0.97, 8.718], [6.238, 1.427, 8.507], [0.658, 9.84, 6.091], [8.388, 4.594, 9.845], [2.009, 0.063, 5.537], [0.187, 6.256, 10.075], [0.725, 9.852, 7.7], [6.242, 0.352, 11.093], [6.282, 10.084, 13.704], [3.978, 0.544, 7.324], [3.627, 3.347, 5.949], [0.171, 6.228, 11.714], [9.594, 2.766, 11.3], [5.976, 8.555, 7.261], [4.214, 4.76, 5.35], [7.401, 4.099, 7.46], [1.676, 5.687, 12.136], [10.336, 7.732, 12.249], [4.874, 2.433, 11.831], [8.607, 4.069, 11.382], [1.282, 5.849, 8.958], [7.172, 0.018, 12.455], [4.377, 5.013, 11.737], [0.897, 9.905, 9.31], [9.48, 5.21, 12.182], [4.566, 9.791, 5.186], [4.319, 6.324, 5.846], [0.624, 0.943, 9.818], [2.702, 5.637, 9.718], [6.893, 4.377, 22.366], [9.48, 2.623, 23.465], [4.23, 9.626, 23.457], [2.888, 4.254, 18.183], [9.482, 9.623, 23.462], [8.333, 0.877, 23.89], [5.484, 6.124, 21.882], [2.762, 6.126, 22.077], [1.646, 4.376, 22.369], [4.95, 6.295, 19.772], [5.812, 6.513, 15.257], [0.292, 2.448, 19.688], [9.479, 6.122, 23.464], [5.524, 4.379, 23.841], [9.371, 6.213, 19.13], [1.289, 4.28, 20.201], [0.274, 7.878, 23.831], [3.089, 10.32, 17.454], [4.191, 4.287, 19.857], [1.646, 7.877, 22.361], [1.598, 2.513, 18.05], [8.332, 4.376, 23.893], [6.604, 7.741, 20.304], [0.273, 4.372, 23.838], [6.251, 3.387, 14.828], [1.504, 0.673, 20.216], [2.768, 9.616, 19.434], [5.951, 4.903, 16.191], [4.958, 1.074, 15.681], [6.895, 7.871, 22.362], [7.94, 4.984, 16.722], [2.759, 2.628, 22.081], [4.35, 0.461, 19.66], [4.19, 2.476, 18.065], [1.023, 9.427, 18.236], [0.235, 2.618, 21.883], [5.424, 2.696, 19.747], [8.014, 6.122, 22.071], [4.366, 8.36, 19.341], [5.48, 2.634, 21.881], [6.896, 0.876, 22.363], [2.759, 9.627, 22.069], [10.134, 9.847, 19.73], [5.522, 0.878, 23.83], [6.757, 1.491, 14.873], [6.058, 9.603, 19.727], [8.333, 7.869, 23.89], [9.208, 3.243, 18.799], [8.009, 2.628, 22.076], [3.083, 7.88, 23.888], [10.104, 0.896, 18.065], [4.23, 2.628, 23.467], [3.909, 4.679, 16.558], [1.644, 0.876, 22.363], [3.032, 6.219, 19.0], [3.083, 0.875, 23.888], [1.416, 8.051, 20.257], [0.232, 9.627, 21.877], [5.524, 7.877, 23.834], [7.963, 4.854, 18.686], [8.063, 1.239, 18.392], [3.082, 4.38, 23.898], [4.231, 6.127, 23.467], [0.844, 6.134, 19.443], [5.482, 9.622, 21.874], [1.211, 1.057, 15.604], [9.38, 1.079, 20.322], [6.737, 4.367, 20.306], [0.239, 6.122, 21.884], [1.151, 5.282, 17.677], [0.273, 0.871, 23.837], [8.006, 9.624, 22.08], [4.627, 0.83, 17.433], [3.324, 7.472, 16.401], [6.777, 1.018, 20.244], [7.872, 7.96, 16.766], [10.051, 3.481, 15.961], [6.744, 2.826, 18.243], [1.307, 0.752, 17.246], [6.204, 10.422, 17.841], [6.167, 7.332, 12.934], [6.035, 5.855, 18.194], [8.023, 1.282, 16.316], [8.483, 0.671, 10.146], [9.025, 7.67, 7.88], [3.174, 2.819, 14.58], [8.281, 9.613, 19.024]]}, "structure_after_r2SCAN": {"cell_angstrom": [10.5, 10.5, 29.0], "elements": "Si O Si O O Si Si O Si O O O O Si O Si O O O O Si O Si O O Si Si Si O O O O Si O O Si O O O Si O O O Si O Si O O O O O O O Si Si O O O O O O O Si Si Si O Si O O Si O O Hf Hf Hf Hf Hf O O O Hf Hf O Hf Hf O O O O O O Hf O O O O O O Hf Hf O Hf O O O O O O Hf O O O Hf O Hf O Hf Hf O O O O O Hf O Hf O O O O O Hf Hf O Hf Hf O O O O O O O O Ti Rb O Rb Rb O Ti O Rb O O O Rb Rb O", "tags": "111100101001000000000101111000010101001010100010101100110001111111110011222122222111221121121212111112121112121222121121221212121221122121112122111111111111111", "positions_angstrom": [[7.088, 4.724, 8.948], [10.144, -0.149, 12.06], [9.724, 1.031, 10.998], [8.125, 8.65, 11.407], [0.617, 8.298, 5.594], [5.634, 7.336, 8.274], [5.554, 3.82, 11.363], [6.863, 6.361, 8.724], [9.723, 8.853, 11.544], [8.092, 10.269, 7.67], [0.619, 5.64, 5.729], [4.87, 8.106, 9.502], [3.835, 1.949, 5.103], [0.667, 4.243, 6.56], [4.625, 6.351, 7.448], [8.202, 0.136, 6.076], [4.425, 3.103, 7.345], [7.179, 9.641, 5.264], [0.771, 4.534, 8.158], [8.822, 2.155, 8.304], [4.677, 1.736, 8.183], [5.847, 4.045, 9.724], [8.435, 2.931, 6.937], [2.415, 9.203, 9.526], [7.071, 4.028, 12.008], [3.11, 5.871, 11.28], [4.794, 0.89, 10.939], [1.352, 7.004, 6.19], [7.817, 1.752, 5.953], [5.42, 7.312, 5.102], [9.778, 3.491, 6.237], [10.372, 8.867, 10.005], [3.579, 0.453, 5.746], [7.717, 0.463, 12.812], [2.006, 3.444, 6.127], [3.672, 8.76, 10.484], [9.753, 10.49, 5.595], [1.272, 7.04, 7.823], [3.322, 7.479, 11.429], [5.799, 8.831, 5.668], [3.799, 10.146, 11.383], [2.869, 7.014, 5.641], [4.028, 1.526, 9.627], [7.788, 0.97, 8.718], [6.238, 1.427, 8.507], [0.658, 9.84, 6.091], [8.409, 4.531, 9.86], [2.009, 0.063, 5.537], [0.209, 6.167, 10.089], [0.725, 9.852, 7.7], [6.124, -0.011, 10.722], [5.985, 8.965, 12.898], [3.978, 0.544, 7.324], [3.627, 3.347, 5.949], [0.236, 6.092, 11.732], [9.448, 2.58, 11.424], [5.976, 8.555, 7.261], [4.214, 4.76, 5.35], [7.401, 4.099, 7.46], [1.73, 5.545, 12.119], [10.407, 7.574, 12.272], [5.078, 2.32, 11.694], [8.605, 3.983, 11.403], [1.307, 5.837, 8.965], [7.036, -0.683, 12.012], [4.415, 4.972, 11.653], [0.954, 9.89, 9.335], [9.546, 5.067, 12.176], [4.566, 9.791, 5.186], [4.319, 6.324, 5.846], [0.555, 0.862, 9.942], [2.729, 5.606, 9.684], [5.876, 1.588, 21.894], [8.463, -0.165, 22.992], [3.213, 6.837, 22.985], [1.849, 1.52, 17.724], [8.465, 6.834, 22.99], [7.316, -1.912, 23.418], [4.466, 3.336, 21.409], [1.745, 3.337, 21.605], [0.629, 1.588, 21.896], [3.902, 3.549, 19.345], [4.832, 4.262, 14.75], [-0.7, -0.352, 19.199], [8.462, 3.333, 22.992], [4.507, 1.59, 23.369], [8.309, 3.317, 18.651], [0.299, 1.466, 19.7], [-0.744, 5.09, 23.358], [2.079, 7.549, 16.943], [3.169, 1.522, 19.366], [0.629, 5.088, 21.889], [0.582, -0.292, 17.5], [7.315, 1.588, 23.42], [5.584, 4.952, 19.829], [-0.744, 1.583, 23.366], [4.864, 1.024, 14.459], [0.512, -2.123, 19.719], [1.731, 6.814, 18.944], [4.833, 2.622, 15.708], [4.11, -1.712, 15.242], [5.878, 5.083, 21.89], [6.82, 2.222, 16.201], [1.742, -0.16, 21.609], [3.353, -2.315, 19.088], [3.191, -0.27, 17.53], [0.028, 6.589, 17.713], [-0.782, -0.17, 21.41], [4.398, -0.055, 19.291], [6.997, 3.334, 21.598], [3.332, 5.583, 18.904], [4.463, -0.154, 21.409], [5.879, -1.912, 21.891], [1.742, 6.838, 21.597], [9.159, 7.056, 19.308], [4.505, -1.911, 23.357], [5.706, -0.693, 14.751], [5.067, 6.802, 19.267], [7.316, 5.08, 23.418], [8.202, 0.407, 18.289], [6.992, -0.161, 21.604], [2.066, 5.091, 23.416], [9.115, -1.964, 17.64], [3.213, -0.161, 22.995], [2.848, 2.148, 16.13], [0.627, -1.913, 21.891], [1.96, 3.466, 18.601], [2.066, -1.914, 23.416], [0.345, 5.303, 19.77], [-0.785, 6.839, 21.405], [4.506, 5.088, 23.362], [6.9, 1.96, 18.17], [7.086, -1.546, 18.0], [2.065, 1.591, 23.426], [3.214, 3.338, 22.994], [-0.202, 3.327, 19.013], [4.465, 6.833, 21.402], [0.096, -1.898, 15.073], [8.386, -1.692, 19.866], [5.713, 1.555, 19.814], [-0.778, 3.333, 21.412], [0.084, 2.509, 17.231], [-0.744, -1.917, 23.364], [6.989, 6.835, 21.608], [3.624, -1.968, 17.055], [1.97, 4.786, 15.971], [5.752, -1.77, 19.776], [7.456, 4.979, 16.76], [9.093, 0.763, 15.454], [5.729, 0.012, 17.78], [0.258, -2.079, 16.743], [5.238, 7.608, 17.374], [6.188, 6.554, 14.149], [5.016, 3.158, 17.758], [7.122, -1.358, 15.938], [8.451, 0.557, 10.103], [9.033, 7.706, 8.052], [2.154, 0.032, 14.363], [7.296, 6.808, 18.648]]}, "run_times": ["melt and quench of 2 cells with the learned potential PET-MAD, 64 runs (159 atoms): 2,963 to 5,869 s each on 4 vCPUs (AMD EPYC, Intel Xeon).", "r²SCAN relaxation, 126 runs (159 atoms): 98 to 1,283 s each on 16 vCPUs (AMD EPYC, Intel Xeon).", "HSE06 single point, 4 runs (159 atoms): 597 to 708 s each on 16 vCPUs (AMD EPYC)."]}